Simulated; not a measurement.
{"formula": "Ni12GaB5", "space_group": "Immm", "property": "optical response and colour of a metal", "method": {"name": "r²SCAN", "program": "dft", "known_error": "In our tests on 21 metals, its reflectance near 633 nm missed the measured one by 4 percentage points in the median, but by 19 to 28 in copper, TiN and AuAl₂, and in an earlier test by 38 in VN."}, "notes": ["The spectrum is that of independent particles, without local fields or spin–orbit coupling. The free electrons' damping isn't calculated, but taken as 0.1 eV. The transitions between bands are smeared by 0.1 eV, and their lifetimes, which would smooth peaks and dips, are left out.", "A reflectance is a flat surface's at normal incidence, and the colour is that of its mirror reflection in daylight. They and ε are means over polarisations. The film is free-standing and has that mean ε, and the sunlight is AM1.5G. The sphere is far smaller than the wavelength, and a value for a range is a mean over photon energy.", "The lowest plasmon is taken as the first energy at which ε₁ rises through zero with an ε₂ under 2, or under 5 if that zero is sharp. The strongest peak of energy loss can lie far higher. Over 8 eV ε₁ often grazes zero, so the plasmon can be many eV wide, and another zero could have counted. Its energy hasn't been tested against measurement."], "structure": {"cell": {"a": 6.63, "b": 6.661, "c": 7.471}, "sites": [["Ni", "8l", 0, 0.1864, 0.2743], ["Ni", "8m", 0.3122, 0, 0.1764], ["Ni", "8n", 0.2162, 0.3173, 0], ["Ga", "2a", 0, 0, 0], ["B", "2c", 0.5, 0.5, 0], ["B", "4h", 0, 0.3492, 0.5], ["B", "4j", 0.5, 0, 0.3811]], "relaxed_in": "r²SCAN", "starting_structure": "a calculated one from the Alexandria database"}, "values": {"unscreened_plasma_energy_of_free_electrons_eV": 2.56, "least_unscreened_plasma_energy_over_polarisations_eV": 2.32, "polarisation_of_plasmon_and_onset": "along b", "lowest_plasmon_eV": 18.99, "interband_onset_eV": null, "reflectance_percent": {"450 nm": 57, "550 nm": 60, "633 nm": 61, "650 nm": 61}, "permittivity_at_633_nm": {"ε1": -6.4, "ε2": 22}, "interband_ε2": {"0.5 eV": 117, "0.75 eV": 84, "1 eV": 49, "1.25 eV": 33, "1.5 eV": 28, "2 eV": 21, "3 eV": 9.6, "5 eV": 7.2}, "plasmonic_quality_−ε1/ε2_at_633_nm": 0.29, "colour_CIELAB": {"L*": 82, "a*": -1, "b*": 3, "C*": 3}, "sunlight_absorbed_by_an_opaque_piece_percent": 36, "daylight_through_a_10_nm_film_percent": 22, "width_of_hyperbolic_range_eV": 0.0, "absorption_of_a_small_sphere_in_water_um2_per_um3": {"400 to 700 nm": 18, "700 to 1350 nm": 4.4}, "mean_interband_ε2_from_800_to_2500_nm": 58}, "ground_state": {"method": "r²SCAN", "program": "dft", "energy_above_hull_meV_per_atom": 39, "magnetic_order": "none"}, "notes_on_the_results": {"notes": ["The free electrons' plasma energy is 2.56 eV (2.5 along a, 2.8 along b and 2.3 along c). The plasmon is given for light polarised along b, where the crystal conducts best. That polarisation's ε₁ first rises through zero at 0.28 eV, but with an ε₂ of 188 that is too damped to count as a plasmon. The lowest zero that is sharp, or has little loss, is the plasmon at 18.99 eV.", "For light polarised along b, the ε₂ of the transitions between bands is already over 1 at 0.3 eV, the lowest energy that is looked at, so no onset is given. A clear window, in which it stays under 1 just above the plasmon, is looked for only where the plasmon lies under 5 eV.", "At 633 nm, depending on the polarisation, it reflects 58% along a, 60% along b and 65% along c, a contrast of 6 points by the unrounded values.", "The absorption of a small sphere of it in water has no strong, clear peak between 0.5 and 5 eV, but rises to 55 μm² per μm³ by 5 eV. The sphere's plasmon needs ε₁ near −3.5 and a small ε₂.", "From 5.48 eV to 8 eV, the highest that is looked at, ε₁ is negative for one polarisation and positive for another, and that is the widest of several such stretches. But to count as hyperbolic it has to be larger in size than ε₂ in both, and no such range is 0.05 eV wide. Within that stretch it comes nearest at 6.48 eV, where ε is −1.6 + 6.3i along a, 1.6 + 6.1i along b and −0.27 + 5.5i along c."]}, "run_times": {"this_property": ["r²SCAN single point with independent-particle optics (18 atoms, 7×7×7 k-mesh, 242 bands, k·p interpolation between the k-points): 5.2 min on 4 vCPUs (Intel Xeon)."]}}